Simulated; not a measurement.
{"formula": "Zr3WN6", "space_group": "Cmc2_1", "property": "infrared spectrum", "method": {"name": "r²SCAN, from the harmonic vibrations at Γ and the Born charges", "program": "dft", "known_error": "In our tests of r²SCAN on 200 measured infrared and Raman lines of 41 crystals, half of the frequencies were within 1.6% and nine in ten within 7%, soft ones worst, but no intensity was compared with a measurement."}, "notes": ["By symmetry, the optical modes are 13A2, seen in Raman spectra alone; and 16A1 + 12B1 + 16B2, seen in both Raman and infrared spectra.", "Only a few kinds of bond are examined in naming a mode's motion, so it may also stretch others.", "The lines are at their harmonic, transverse frequencies. Stability away from Γ wasn't calculated. Intensities are areas, averaged over directions and for a mole of the formula as it's written. A relative one has the largest as 100, and is null where symmetry forbids the line. Brackets give the direction of the field that is absorbed. Only the main shares of the kinetic energy are given.", "The values leave out spin–orbit coupling.", "The remaining notes are on the crystal's structure and ground state.", "The gap in r²SCAN is typically 20 to 30% too narrow, by our tests."], "caution": "Some of these results are doubtful; see the notes after them.", "values": {"infrared_active_lines": 44, "strongest_line_cm-1": 356, "its_intensity_km_per_mol": 2830, "total_intensity_km_per_mol": 18543, "highest_polar_longitudinal_frequency_cm-1": 946, "lines": [{"frequency_cm-1": 88, "symmetry": "A2", "relative_intensity": null, "raman_active": true, "kinetic_energy": "Zr 45%, W 44%"}, {"frequency_cm-1": 122, "symmetry": "A1 (∥ c)", "relative_intensity": 0, "raman_active": true, "kinetic_energy": "W 56%, Zr 31%", "motion": "shifts WN₄ groups"}, {"frequency_cm-1": 130, "symmetry": "B1 (∥ a)", "relative_intensity": 4, "raman_active": true, "kinetic_energy": "Zr 88%"}, {"frequency_cm-1": 134, "symmetry": "A1 (∥ c)", "relative_intensity": 3, "raman_active": true, "kinetic_energy": "Zr 63%, W 25%"}, {"frequency_cm-1": 138, "symmetry": "A2", "relative_intensity": null, "raman_active": true, "kinetic_energy": "Zr 58%, W 32%"}, {"frequency_cm-1": 139, "symmetry": "B2 (∥ b)", "relative_intensity": 0, "raman_active": true, "kinetic_energy": "W 67%, Zr 21%", "motion": "shifts WN₄ groups"}, {"frequency_cm-1": 140, "symmetry": "B1 (∥ a)", "relative_intensity": 2, "raman_active": true, "kinetic_energy": "Zr 65%, W 27%"}, {"frequency_cm-1": 167, "symmetry": "A2", "relative_intensity": null, "raman_active": true, "kinetic_energy": "Zr 80%"}, {"frequency_cm-1": 170, "symmetry": "B2 (∥ b)", "relative_intensity": 0, "raman_active": true, "kinetic_energy": "Zr 72%, W 21%"}, {"frequency_cm-1": 172, "symmetry": "A1 (∥ c)", "relative_intensity": 5, "raman_active": true, "kinetic_energy": "Zr 67%, W 25%"}, {"frequency_cm-1": 174, "symmetry": "A2", "relative_intensity": null, "raman_active": true, "kinetic_energy": "Zr 97%"}, {"frequency_cm-1": 179, "symmetry": "B1 (∥ a)", "relative_intensity": 8, "raman_active": true, "kinetic_energy": "Zr 77%, W 18%"}, {"frequency_cm-1": 184, "symmetry": "B2 (∥ b)", "relative_intensity": 1, "raman_active": true, "kinetic_energy": "Zr 92%"}, {"frequency_cm-1": 188, "symmetry": "A1 (∥ c)", "relative_intensity": 2, "raman_active": true, "kinetic_energy": "Zr 69%, N 23%"}, {"frequency_cm-1": 199, "symmetry": "B2 (∥ b)", "relative_intensity": 10, "raman_active": true, "kinetic_energy": "Zr 54%, W 42%"}, {"frequency_cm-1": 204, "symmetry": "A2", "relative_intensity": null, "raman_active": true, "kinetic_energy": "Zr 77%, N 23%"}, {"frequency_cm-1": 212, "symmetry": "A1 (∥ c)", "relative_intensity": 1, "raman_active": true, "kinetic_energy": "Zr 76%"}, {"frequency_cm-1": 238, "symmetry": "B2 (∥ b)", "relative_intensity": 0, "raman_active": true, "kinetic_energy": "Zr 96%"}, {"frequency_cm-1": 264, "symmetry": "B1 (∥ a)", "relative_intensity": 0, "raman_active": true, "kinetic_energy": "N 72%, Zr 25%"}, {"frequency_cm-1": 276, "symmetry": "A2", "relative_intensity": null, "raman_active": true, "kinetic_energy": "N 85%, Zr 15%", "motion": "turns WN₄ groups"}, {"frequency_cm-1": 280, "symmetry": "A1 (∥ c)", "relative_intensity": 0, "raman_active": true, "kinetic_energy": "Zr 50%, N 46%"}, {"frequency_cm-1": 293, "symmetry": "B2 (∥ b)", "relative_intensity": 0, "raman_active": true, "kinetic_energy": "Zr 91%"}, {"frequency_cm-1": 295, "symmetry": "B1 (∥ a)", "relative_intensity": 3, "raman_active": true, "kinetic_energy": "Zr 60%, N 39%"}, {"frequency_cm-1": 301, "symmetry": "A1 (∥ c)", "relative_intensity": 10, "raman_active": true, "kinetic_energy": "Zr 55%, N 38%"}, {"frequency_cm-1": 339, "symmetry": "A2", "relative_intensity": null, "raman_active": true, "kinetic_energy": "N 82%, Zr 18%", "motion": "stretches Zr–N"}, {"frequency_cm-1": 340, "symmetry": "A1 (∥ c)", "relative_intensity": 35, "raman_active": true, "kinetic_energy": "N 78%, Zr 20%", "motion": "stretches Zr–N"}, {"frequency_cm-1": 356, "symmetry": "B1 (∥ a)", "relative_intensity": 100, "raman_active": true, "kinetic_energy": "N 77%, Zr 20%", "motion": "stretches Zr–N"}, {"frequency_cm-1": 377, "symmetry": "B2 (∥ b)", "relative_intensity": 83, "raman_active": true, "kinetic_energy": "N 88%", "motion": "bends WN₄ groups"}, {"frequency_cm-1": 382, "symmetry": "A1 (∥ c)", "relative_intensity": 4, "raman_active": true, "kinetic_energy": "N 98%", "motion": "bends WN₄ groups"}, {"frequency_cm-1": 390, "symmetry": "B1 (∥ a)", "relative_intensity": 0, "raman_active": true, "kinetic_energy": "N 98%", "motion": "stretches Zr–N"}, {"frequency_cm-1": 406, "symmetry": "B2 (∥ b)", "relative_intensity": 8, "raman_active": true, "kinetic_energy": "N 96%", "motion": "turns WN₄ groups"}, {"frequency_cm-1": 411, "symmetry": "A2", "relative_intensity": null, "raman_active": true, "kinetic_energy": "N 97%", "motion": "bends WN₄ groups"}, {"frequency_cm-1": 423, "symmetry": "A1 (∥ c)", "relative_intensity": 95, "raman_active": true, "kinetic_energy": "N 90%", "motion": "stretches Zr–N"}, {"frequency_cm-1": 427, "symmetry": "B1 (∥ a)", "relative_intensity": 5, "raman_active": true, "kinetic_energy": "N 98%", "motion": "stretches Zr–N"}, {"frequency_cm-1": 430, "symmetry": "A2", "relative_intensity": null, "raman_active": true, "kinetic_energy": "N 97%", "motion": "stretches Zr–N"}, {"frequency_cm-1": 437, "symmetry": "B2 (∥ b)", "relative_intensity": 1, "raman_active": true, "kinetic_energy": "N 99%", "motion": "bends WN₄ groups"}, {"frequency_cm-1": 449, "symmetry": "B1 (∥ a)", "relative_intensity": 21, "raman_active": true, "kinetic_energy": "N 97%", "motion": "turns WN₄ groups"}, {"frequency_cm-1": 466, "symmetry": "A2", "relative_intensity": null, "raman_active": true, "kinetic_energy": "N 97%", "motion": "stretches Zr–N"}, {"frequency_cm-1": 481, "symmetry": "A1 (∥ c)", "relative_intensity": 1, "raman_active": true, "kinetic_energy": "N 87%", "motion": "bends WN₄ groups"}, {"frequency_cm-1": 483, "symmetry": "A2", "relative_intensity": null, "raman_active": true, "kinetic_energy": "N 96%", "motion": "bends WN₄ groups"}, {"frequency_cm-1": 501, "symmetry": "B1 (∥ a)", "relative_intensity": 7, "raman_active": true, "kinetic_energy": "N 94%", "motion": "stretches Zr–N"}, {"frequency_cm-1": 505, "symmetry": "A1 (∥ c)", "relative_intensity": 35, "raman_active": true, "kinetic_energy": "N 97%", "motion": "stretches Zr–N"}, {"frequency_cm-1": 525, "symmetry": "B2 (∥ b)", "relative_intensity": 3, "raman_active": true, "kinetic_energy": "N 92%", "motion": "bends WN₄ groups"}, {"frequency_cm-1": 548, "symmetry": "B2 (∥ b)", "relative_intensity": 4, "raman_active": true, "kinetic_energy": "N 94%", "motion": "stretches Zr–N"}, {"frequency_cm-1": 598, "symmetry": "B1 (∥ a)", "relative_intensity": 5, "raman_active": true, "kinetic_energy": "N 95%", "motion": "stretches Zr–N"}, {"frequency_cm-1": 605, "symmetry": "B2 (∥ b)", "relative_intensity": 10, "raman_active": true, "kinetic_energy": "N 97%", "motion": "stretches Zr–N"}, {"frequency_cm-1": 678, "symmetry": "A1 (∥ c)", "relative_intensity": 2, "raman_active": true, "kinetic_energy": "N 95%", "motion": "stretches Zr–N"}, {"frequency_cm-1": 693, "symmetry": "B2 (∥ b)", "relative_intensity": 1, "raman_active": true, "kinetic_energy": "N 94%", "motion": "stretches W–N antisymmetrically"}, {"frequency_cm-1": 697, "symmetry": "A1 (∥ c)", "relative_intensity": 72, "raman_active": true, "kinetic_energy": "N 94%", "motion": "stretches W–N antisymmetrically"}, {"frequency_cm-1": 723, "symmetry": "A2", "relative_intensity": null, "raman_active": true, "kinetic_energy": "N 98%", "motion": "stretches Zr–N"}, {"frequency_cm-1": 757, "symmetry": "B2 (∥ b)", "relative_intensity": 56, "raman_active": true, "kinetic_energy": "N 93%", "motion": "stretches W–N antisymmetrically"}, {"frequency_cm-1": 780, "symmetry": "A1 (∥ c)", "relative_intensity": 0, "raman_active": true, "kinetic_energy": "N 93%", "motion": "stretches W–N antisymmetrically"}, {"frequency_cm-1": 789, "symmetry": "B2 (∥ b)", "relative_intensity": 0, "raman_active": true, "kinetic_energy": "N 98%", "motion": "stretches Zr–N"}, {"frequency_cm-1": 807, "symmetry": "B1 (∥ a)", "relative_intensity": 54, "raman_active": true, "kinetic_energy": "N 93%", "motion": "stretches W–N antisymmetrically"}, {"frequency_cm-1": 836, "symmetry": "A2", "relative_intensity": null, "raman_active": true, "kinetic_energy": "N 93%", "motion": "stretches W–N antisymmetrically"}, {"frequency_cm-1": 931, "symmetry": "A1 (∥ c)", "relative_intensity": 0, "raman_active": true, "kinetic_energy": "N 99%", "motion": "stretches W–N symmetrically"}, {"frequency_cm-1": 943, "symmetry": "B2 (∥ b)", "relative_intensity": 2, "raman_active": true, "kinetic_energy": "N 99%", "motion": "stretches W–N symmetrically"}]}, "structure": {"cell": {"a": 8.592, "b": 10.934, "c": 5.321}, "sites": [["Zr", "4a", 0, 0.0951, 0], ["Zr", "8b", 0.1953, 0.4041, 0.0538], ["W", "4a", 0, 0.299, 0.5816], ["N", "4a", 0, 0.2875, 0.2274], ["N", "4a", 0, 0.4568, 0.7186], ["N", "8b", 0.1616, 0.019, 0.2777], ["N", "8b", 0.1631, 0.2299, 0.7531]], "relaxed_in": "r²SCAN", "starting_structure": "a calculated one from the Alexandria database"}, "ground_state": {"method": "r²SCAN", "program": "dft", "energy_above_hull_meV_per_atom": 0, "magnetic_order": "none"}, "notes_on_the_results": {"notes": ["The second strongest line, at 423 cm⁻¹, is 95% as strong as the strongest, so a small error could make them change places.", "The Born charges, as means over directions and each element's atoms, are 5.29 for Zr, 4.25 for W and −3.35 for N. A line's dipole needn't follow from the mean Born charges, since their principal values run from 4.25 to 6.28 for Zr, from 3.56 to 5.36 for W and from −5.52 to −2.00 for N."]}, "run_times": {"this_property": ["r²SCAN DFPT Γ-point phonons, permittivity and Born charges with their ground state (20 atoms, 75 k-points, further k-points of its own for the field's response): 78 s on 16 vCPUs (AMD EPYC)."]}}